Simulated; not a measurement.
{"formula": "YIrAs", "space_group": "I4_1md", "property": "orbital make-up of the electronic states", "method": {"name": "r²SCAN, with Löwdin's projections of the states", "program": "our DFT code", "known_error": "In our tests on 61 crystals, our DFT code and VASP agreed within 0.05 eV on a centre and 1 point on a share nine times in ten, but another choice of orbitals often changes a share by 10 to 60% of itself, and typically moves a centre by 0.1 eV, or by 0.3 for an early metal's d and 0.7 for a metal's p."}, "notes": ["Our DFT code projects the states on free atoms' orbitals, made orthogonal by Löwdin's method, and our own script averages over energy, so counts and shares are approximate.", "A shell's centre is the mean energy of the middle 80% of its filled states, over all its element's atoms, and its marks are the means around their 10% and 90% points. Its count includes its share of the bonds, so a formally empty shell has one too.", "Energies are from the Fermi level, and states are counted down to −12 eV, or −17 for Y 4d, As 4s and As 4p. A shell may have gaps between its marks, so its centre is a mean and needn't be a level. Weight in a distant band can pull a mark far out, and the centre too.", "Densities of states are of both spins, and are converged to about 5%, except beside narrow peaks and in dips. Those at the Fermi level are averaged over about 0.1 eV, so beside a steep edge they take in its tail.", "The rest of the states lies in shells that aren't named, such as most elements' outer s, or in no orbital, as between the atoms. Most metals' empty p shells aren't projected on, so their neighbours' counts and shares take in part of that weight.", "The d shell of Y is wide enough to take in part of the neighbours' states, so its weight in the filled states and at the Fermi level can be too high.", "These states are calculated without spin–orbit coupling, which would split Ir 5d."], "structure": {"cell": {"a": 3.995, "c": 15.093}, "sites": [["Y", "4a", 0, 0, 0], ["Ir", "4a", 0, 0, 0.4195], ["As", "4a", 0, 0, 0.5795]], "relaxed_in": "r²SCAN", "starting_structure": "a calculated one from the Alexandria database"}, "values": {"filled_shells": {"Y 4d": {"electrons_per_atom": 2.0, "centre_eV": -2.88, "lower_mark_eV": null, "upper_mark_eV": -0.5}, "Ir 5d": {"electrons_per_atom": 8.1, "centre_eV": -2.72, "lower_mark_eV": -5.1, "upper_mark_eV": -1.0}, "As 4s": {"electrons_per_atom": 1.5, "centre_eV": -12.1, "lower_mark_eV": -12.6, "upper_mark_eV": -8.4}, "As 4p": {"electrons_per_atom": 3.7, "centre_eV": -4.19, "lower_mark_eV": -6.2, "upper_mark_eV": -0.8}}, "states_at_the_fermi_level_per_eV_per_atom": 0.42, "mean_states_per_eV_per_atom_in_ranges_from_the_fermi_level": {"−1.5 to 0 eV": 0.66, "−0.3 to 0 eV": 0.46, "0 to 0.3 eV": 0.39, "0 to 1.5 eV": 0.43}, "shares_at_the_fermi_level_percent": {"Ir 5d": 34, "Y 4d": 33, "As 4p": 20, "As 4s": 2, "the rest": 11}, "states_at_the_fermi_level_per_eV_per_atom_of_its_element": {"Y 4d": 0.42, "Ir 5d": 0.42, "As 4s": 0.022, "As 4p": 0.25}}, "ground_state": {"method": "r²SCAN", "program": "our DFT code", "energy_above_hull_meV_per_atom": 97, "magnetic_order": "none"}, "notes_on_the_results": {"notes": ["Part of Y 4d lies far down, among the s bands, which pull its lower mark down to −8.2 eV, so that isn't given as a value.", "Within 1.5 eV of the Fermi level the density of states, per eV and atom and averaged over about 0.1 eV, is highest (0.85) at −1.25 eV. Within 1.5 eV of the Fermi level it is lowest (0.36) at +1.15 eV."]}, "run_times": {"this_property": ["Our DFT code, r²SCAN single point with density of states (6 atoms, 9×9×9 k-mesh, 17×17×17 k-mesh for the density of states): 36 s on 16 vCPUs (Intel Xeon)."]}}